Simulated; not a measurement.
{"series": "Se on O's site in Al2O3, at each charge, as a scatterer of heat", "what_changes": "the charge", "about": "These values are gathered from the members' own records, and the series may have further members that aren't given here. A pair of members is compared in the methods that have both. The methods disagree on it if two put it in opposite orders, each by more than any stated margin, and it's otherwise too close to tell if one is within that margin. Signs are counted likewise. A percentage is null where the mean size is within the margin. Agreement between methods doesn't show that they're right.", "quantities": [{"quantity": "the thermal resistivity that 1e20 defects per cm³ add at 300 K, in m K/kW", "methods_and_checks": ["Each value is from VASP's force constants in that method, our T-matrix for one defect, and phono3py's Boltzmann equation, with our own sum over the three lowest branches. HSE06 and PBEsol take part of their force constants from r²SCAN, so the three aren't independent. Scattering by free carriers is left out, and for dopants that give them the measured added resistivity is typically four times r²SCAN's. For other impurities r²SCAN's is typically off by a factor of 1.6, either way. Both missed our pass mark of 1.5. Defects nearly always lower the conductivity, so the tally of signs says little here."], "members": [{"member": "a charge of +4", "note": "In r²SCAN the guest has moved 1.2 Å off the site of the O that it replaces, so it isn't a plain substitution, and is more like an interstitial beside a vacancy.", "r²SCAN": 19.7, "HSE06": 20.0, "PBEsol": 20.8}, {"member": "a charge of 0", "r²SCAN": 10.4, "HSE06": 10.6, "PBEsol": 10.8}], "agreement": {"all methods": {"on_each_member's_sign": {"agree": 2, "disagree": 0}, "on_each_pair's_order": {"agree": 1, "disagree": 0}}, "HSE06 against r²SCAN": {"on_each_member's_sign": {"agree": 2, "disagree": 0}, "on_each_pair's_order": {"agree": 1, "disagree": 0}, "mean_difference": 0.25, "mean_absolute_difference_as_percent_of_the_mean_size": 1.7, "mean_absolute_difference_in_changes_between_members_as_percent_of_their_mean_size": 1.1}, "PBEsol against r²SCAN": {"on_each_member's_sign": {"agree": 2, "disagree": 0}, "on_each_pair's_order": {"agree": 1, "disagree": 0}, "mean_difference": 0.75, "mean_absolute_difference_as_percent_of_the_mean_size": 5.0, "mean_absolute_difference_in_changes_between_members_as_percent_of_their_mean_size": 7.5}}}, {"quantity": "the fall in the conductivity, as a mean over directions, at 300 K with 1e20 defects per cm³, in per cent", "methods_and_checks": ["Each value is from VASP's force constants in that method, our T-matrix for one defect, and phono3py's Boltzmann equation, with our own sum over the three lowest branches. HSE06 and PBEsol take part of their force constants from r²SCAN, so the three aren't independent. Scattering by free carriers is left out, and for dopants that give them the measured added resistivity is typically four times r²SCAN's. For other impurities r²SCAN's is typically off by a factor of 1.6, either way. Both missed our pass mark of 1.5. Defects nearly always lower the conductivity, so the tally of signs says little here."], "members": [{"member": "a charge of +4", "note": "In r²SCAN the guest has moved 1.2 Å off the site of the O that it replaces, so it isn't a plain substitution, and is more like an interstitial beside a vacancy.", "r²SCAN": 43.3, "HSE06": 42.4, "PBEsol": 42.8}, {"member": "a charge of 0", "r²SCAN": 28.8, "HSE06": 27.9, "PBEsol": 28.0}], "agreement": {"margin": 1.0, "all methods": {"on_each_member's_sign": {"agree": 2, "disagree": 0}, "on_each_pair's_order": {"agree": 1, "disagree": 0}}, "HSE06 against r²SCAN": {"on_each_member's_sign": {"agree": 2, "disagree": 0}, "on_each_pair's_order": {"agree": 1, "disagree": 0}, "mean_difference": -0.9, "mean_absolute_difference_as_percent_of_the_mean_size": 2.5, "mean_absolute_difference_in_changes_between_members_as_percent_of_their_mean_size": 0.0}, "PBEsol against r²SCAN": {"on_each_member's_sign": {"agree": 2, "disagree": 0}, "on_each_pair's_order": {"agree": 1, "disagree": 0}, "mean_difference": -0.65, "mean_absolute_difference_as_percent_of_the_mean_size": 1.8, "mean_absolute_difference_in_changes_between_members_as_percent_of_their_mean_size": 2.1}}}, {"quantity": "the guest's mean stiffness against being moved alone, as a change in per cent from that of the atom that it replaces", "methods_and_checks": ["Each value is from VASP's force constants in that method, our T-matrix for one defect, and phono3py's Boltzmann equation, with our own sum over the three lowest branches. HSE06 and PBEsol take part of their force constants from r²SCAN, so the three aren't independent. Scattering by free carriers is left out, and for dopants that give them the measured added resistivity is typically four times r²SCAN's. For other impurities r²SCAN's is typically off by a factor of 1.6, either way. Both missed our pass mark of 1.5."], "members": [{"member": "a charge of +4", "note": "In r²SCAN the guest has moved 1.2 Å off the site of the O that it replaces, so it isn't a plain substitution, and is more like an interstitial beside a vacancy.", "r²SCAN": 30.0, "HSE06": 38.0, "PBEsol": 31.0}, {"member": "a charge of 0", "r²SCAN": 55.0, "HSE06": 53.0, "PBEsol": 54.0}], "agreement": {"margin": 2.0, "all methods": {"on_each_member's_sign": {"agree": 2, "disagree": 0}, "on_each_pair's_order": {"agree": 1, "disagree": 0}}, "HSE06 against r²SCAN": {"on_each_member's_sign": {"agree": 2, "disagree": 0}, "on_each_pair's_order": {"agree": 1, "disagree": 0}, "mean_difference": 3.0, "mean_absolute_difference_as_percent_of_the_mean_size": 11.8, "mean_absolute_difference_in_changes_between_members_as_percent_of_their_mean_size": 40.0}, "PBEsol against r²SCAN": {"on_each_member's_sign": {"agree": 2, "disagree": 0}, "on_each_pair's_order": {"agree": 1, "disagree": 0}, "mean_difference": 0.0, "mean_absolute_difference_as_percent_of_the_mean_size": 2.4, "mean_absolute_difference_in_changes_between_members_as_percent_of_their_mean_size": 8.0}}}]}